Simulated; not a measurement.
{"property": "binding energies and charge levels of a defect pair", "host": "germanium", "formula": "Ge", "space_group": "Fd-3m", "defect": "B on a site of Ge next to S on a site of Ge", "symbol": "B_Ge–S_Ge", "method": "The defects' values and the gaps are calculated by DFT, and not measured. The main ones are the hybrid HSE06's, with r²SCAN's beside them where those were obtained. The program is the DFT code, a plane-wave PAW code, at 420 eV, with one mean-value k-point in each supercell. In every functional the cell is held at r²SCAN's lattice, and the host's sites and the distances between them are r²SCAN's. At each charge r²SCAN relaxed many starts in the small cell (sites, bonds made or broken, spins and random moves), and the best of those in the main cell. HSE06 then relaxed the best few at the charges that might be stable, with further starts where a carrier might settle on one atom. In the main cell the lowest states' energies add r²SCAN's change from that k-point to a 2×2×2 mesh. Charged cells have Kumagai and Oba's correction (Phys. Rev. B 89, 195205), by our own code, with the static permittivity. Band edges are the perfect crystal's in the same functional, a hybrid's from a coarse mesh plus r²SCAN's change to a fine one, and they aren't shifted to the measured gap. As a check of the size, r²SCAN's lowest structures were relaxed again in the large cell. There is no spin–orbit coupling, dispersion term or vibrational energy. Each run's spin is collinear and fixed. Open shells with no net spin were tried only on dangling bonds in a covalent crystal, or where some moments had turned over by themselves. Holes on separate anions were mostly tried only with parallel spins, so their net spin is undecided.", "known_error": "Against 60 measured levels of pairs, most of them in Si and none a deep one in an oxide, this method's HSE06 missed by 0.09 eV on average and by at most 0.42, so close levels or spins may be in the wrong order, and 14 of the 60 came out metastable or at or beyond a band's edge. Against 18 measured binding energies HSE06 missed by 0.21 eV on average and by at most 0.74, nearly always binding too strongly. Other functionals' values weren't checked against measurements. Levels in wide-gap oxides and nitrides are probably less sure, since they move with the share of exact exchange. The large cell moved about 95% of r²SCAN's levels and bindings by 0.09 eV or less, though it tends to move a layered host's further. Searching 61 defects again, with three times the random moves, found a lower state in HSE06 for 5 of them, by 0.2 to 0.5 eV, and at 7 of 183 stable charges.", "definitions": "The two parts are nearest neighbours of their kinds of site, and an interstitial lies beside its partner or on an atom beside it. A binding energy is the separate parts' energy less the pair's, so it's positive where they attract. At a fixed charge the parts share it in the cheapest way that their counted states allow, which may leave a hole (h⁺) or an electron (e⁻) to the crystal. At a given Fermi level each has its own stable charge, and electrons come and go at that level. A neutral defect is the lowest of its neutral state and its charged ones with their carriers given to the crystal, at the band's edge or self-trapped. Each charge has the lowest sites, shape and spin that were found for it, so a level may join states on unlike sites. Levels are thermodynamic. Stable charges, structures and unlabelled values are HSE06's. A level at or just beyond an edge is of a localised state, and may lie inside the real gap, above all where HSE06's is too narrow. Another functional's values are for the same charges, from its own valence band, and may lie outside its own gap. They're left out where no such state was obtained in it, or its lowest isn't counted. A state isn't counted if a carrier has over 30% of its weight spread on the far half of the atoms, so shallow, hydrogen-like levels are missing, and such a donor or acceptor shows as charged across the gap. Nor is one in which the host breaks down at an extreme charge, by joining its anions with more holes than the parts bring or by further atoms leaving their sites, though most that have a milder charge's shape do count, as do most pairs with v_O at +2. Such states weren't searched in full. A state's energy is its cell's less the perfect cell's, with its electrons exchanged at the valence band's top and no reservoir for its atoms. Its nearest atoms are in Å from its middle. An atom's moment is the spin in its share of the cell, which can be a neighbour's dangling bond's. A small v is a vacancy.", "notes_with_values_in_HSE06_unless_they_name_another_method": [], "band_gap_eV": {"HSE06": 0.75, "r2SCAN": 0.35}, "binding_energies": {"at_fixed_charge": [{"reaction": "B_Ge(-1) + S_Ge(+2) → B_Ge–S_Ge(+1)", "binding_eV": {"HSE06": 0.32, "r2SCAN": 0.36, "r2SCAN_in_the_large_cell": 0.34}}, {"reaction": "B_Ge(-1) + S_Ge(+1) → B_Ge–S_Ge(0)", "binding_eV": {"HSE06": 0.2, "r2SCAN": 0.16, "r2SCAN_in_the_large_cell": 0.2}}], "by_fermi_level_in_HSE06": [{"fermi_level": "the valence band's top", "reaction": "B_Ge(-1) + S_Ge(+2) → B_Ge–S_Ge(+1)", "binding_eV": {"HSE06": 0.32}}, {"fermi_level": "mid-gap", "reaction": "B_Ge(-1) + S_Ge(+1) → B_Ge–S_Ge(+1) + e⁻", "binding_eV": {"HSE06": 0.23}}, {"fermi_level": "the conduction band's bottom", "reaction": "B_Ge(-1) + S_Ge(0) → B_Ge–S_Ge(0) + e⁻", "binding_eV": {"HSE06": -0.1}}], "between_neutral_defects_in_HSE06": {"binding_eV": {"HSE06": 0.65}, "with_their_carriers_in_the_crystal": ["B_Ge(-1)"]}, "further_apart_in_r2SCAN": {"charge": 1, "about": "Some pairings beyond nearest neighbours, on the nearest pair's kinds of site, each relaxed once at its spin, with no search. A negative energy means that it's bound more strongly.", "pairings": [{"sites_apart_Å": 4.01, "energy_above_the_nearest_pair_eV": {"r2SCAN": -0.12}}, {"sites_apart_Å": 4.71, "energy_above_the_nearest_pair_eV": {"r2SCAN": -0.06}}, {"sites_apart_Å": 5.68, "energy_above_the_nearest_pair_eV": {"r2SCAN": 0.02}}]}}, "stable_charges_in_HSE06": [1, 0], "charge_transition_levels": [{"transition": "(+1/0)", "above_valence_band_eV": {"HSE06": 0.41, "r2SCAN": 0.24, "r2SCAN_in_the_large_cell": 0.24}, "below_conduction_band_in_HSE06_eV": 0.34}], "parts_alone": {"B_Ge": {"stable_charges_in_HSE06": [-1], "charge_transition_levels": []}, "S_Ge": {"stable_charges_in_HSE06": [2, 1, 0], "charge_transition_levels": [{"transition": "(+2/+1)", "above_valence_band_eV": {"HSE06": 0.29, "r2SCAN": 0.04, "r2SCAN_in_the_large_cell": 0.1}, "below_conduction_band_in_HSE06_eV": 0.46}, {"transition": "(+1/0)", "above_valence_band_eV": {"HSE06": 0.45, "r2SCAN": 0.27, "r2SCAN_in_the_large_cell": 0.4}, "below_conduction_band_in_HSE06_eV": 0.3}]}}, "states": [{"method": "HSE06, with r²SCAN's change to the finer mesh in its energy", "charge": 1, "stable_for_fermi_levels_eV": [0.0, 0.41], "net_spin_μB": 0, "structure": "One B lies 0.54 Å from a 4-fold site of Ge, with 3 Ge at 2.09 Å. One S lies on a 4-fold site of Ge, with 3 Ge at 2.42 to 2.43 Å and 1 B at 3.13 Å. Those two atoms are 3.13 Å apart.", "energy_eV": {"HSE06": 7534.878}, "of_which_Kumagai_Oba_correction_eV": 0.016, "nearest_atoms": ["B -0.90 0.90 -0.90", "S 0.90 -0.90 0.90", "Ge -1.90 -0.64 -1.91", "Ge -1.90 1.91 0.63", "Ge 0.64 1.91 -1.91", "Ge -0.54 -2.28 2.28", "Ge 2.28 0.54 2.28", "Ge 2.28 -2.28 -0.54"], "next_state_found": {"method": "HSE06, with r²SCAN's change to the finer mesh in its energy", "higher_by_eV": {"HSE06": 0.04}, "net_spin_μB": 0, "structure": "One B lies on a 4-fold site of Ge, with 1 S at 2.11 Å and 3 Ge at 2.17 Å. One S lies 0.30 Å from a 4-fold site of Ge, with 1 B at 2.11 Å and 3 Ge at 2.58 Å. Those two atoms are 2.11 Å apart."}}, {"method": "HSE06, with r²SCAN's change to the finer mesh in its energy", "charge": 0, "stable_for_fermi_levels_eV": [0.41, 0.74], "net_spin_μB": 1, "structure": "One S lies 0.49 Å from a 4-fold site of Ge, with 1 B at 2.02 Å and 3 Ge at 2.46 to 2.98 Å. One B lies on a 4-fold site of Ge, with 1 S at 2.02 Å and 3 Ge at 2.13 to 2.18 Å. Those two atoms are 2.02 Å apart. Its largest moments, in μB, are 0.46 on Ge and 0.12 on S.", "energy_eV": {"HSE06": 7535.286}, "of_which_Kumagai_Oba_correction_eV": 0, "nearest_atoms": ["S -0.64 0.55 -0.55", "B 0.64 -0.55 0.55", "Ge -0.51 -1.82 1.82", "Ge 1.95 0.72 1.74", "Ge 1.95 -1.74 -0.72", "Ge -2.06 2.21 0.58", "Ge -2.06 -0.58 -2.22", "Ge 0.79 2.40 -2.40"], "next_state_found": {"method": "HSE06, with r²SCAN's change to the finer mesh in its energy", "higher_by_eV": {"HSE06": 0.06}, "net_spin_μB": 1, "structure": "One B lies on a 4-fold site of Ge, with 1 S at 2.06 Å and 3 Ge at 2.16 Å. One S lies 0.37 Å from a 4-fold site of Ge, with 1 B at 2.06 Å and 3 Ge at 2.61 to 2.62 Å. Those two atoms are 2.06 Å apart. Its largest moments, in μB, are 0.13 on Ge, 0.12 on Ge and 0.12 on Ge."}}, {"method": "HSE06, with r²SCAN's change to the finer mesh in its energy", "charge": -1, "stable_for_fermi_levels_eV": null, "net_spin_μB": 0, "structure": "One B lies on a 4-fold site of Ge, with 1 S at 1.99 Å and 3 Ge at 2.13 to 2.20 Å. One S lies 0.51 Å from a 4-fold site of Ge, with 1 B at 1.99 Å and 3 Ge at 2.49 to 2.71 Å. Those two atoms are 1.99 Å apart.", "energy_eV": {"HSE06": 7536.03}, "of_which_Kumagai_Oba_correction_eV": 0.104}, {"method": "HSE06, with r²SCAN's change to the finer mesh in its energy", "charge": -2, "stable_for_fermi_levels_eV": null, "net_spin_μB": 1, "structure": "One S lies between the sites, with 1 B at 1.96 Å and 3 Ge at 2.37 to 2.93 Å. One B lies on a 4-fold site of Ge, with 1 S at 1.96 Å and 3 Ge at 2.13 to 2.19 Å. A 4-fold site of Ge is empty, 1.07 Å from the S and 2.55 Å from the B. Those two atoms are 1.96 Å apart. Its largest moments, in μB, are 0.28 on Ge and 0.10 on S.", "energy_eV": {"HSE06": 7536.855}, "of_which_Kumagai_Oba_correction_eV": 0.359}, {"method": "HSE06, with r²SCAN's change to the finer mesh in its energy", "charge": -3, "stable_for_fermi_levels_eV": null, "net_spin_μB": 0, "structure": "One S lies between the sites, with 1 B at 1.91 Å and 3 Ge at 2.32 to 2.83 Å. One B lies on a 4-fold site of Ge, with 1 S at 1.91 Å and 3 Ge at 2.10 to 2.22 Å. A 4-fold site of Ge is empty, 1.24 Å from the S and 2.62 Å from the B. Those two atoms are 1.91 Å apart.", "energy_eV": {"HSE06": 7537.878}, "of_which_Kumagai_Oba_correction_eV": 0.73}], "search": {"charges_tried": [-5, -4, -3, -2, -1, 0, 1, 2, 3], "r2SCAN_relaxations_in_the_small_cell": 432, "r2SCAN_relaxations_in_the_main_cell": 47, "HSE06_relaxations": 14}, "host_crystal": {"lattice": "relaxed in r²SCAN", "primitive_cell_Å": ["0.0000 2.8377 -2.8377", "-2.8373 -2.8377 0.0000", "0.0000 2.8377 2.8377"], "atoms_Å": ["Ge -2.1280 0.7094 -2.1283", "Ge -0.7093 2.1283 2.1283"], "static_permittivity_in_r2SCAN_xx_yy_zz": [17.6, 17.6, 17.6], "supercells": {"small": {"atoms": 64, "nearest_image_Å": 11.3}, "main": {"atoms": 216, "nearest_image_Å": 17.0, "matrix": [[3, 6, 3], [3, 0, 3], [3, 0, -3]], "k_point": [0.23, -0.23, -0.25]}, "large": {"atoms": 440, "nearest_image_Å": 23.7}}}, "run_times": ["search of many r²SCAN relaxations, four at a time, in the small cell, 13 runs (64 atoms): 558 to 2,260 s each on 16 vCPUs (AMD EPYC).", "r²SCAN relaxation, in the main cell: 79 s on 32 vCPUs (AMD EPYC).", "r²SCAN relaxation, in the main cell, 50 runs: 6 to 26 s each on one H100.", "HSE06 band edges, in the primitive cell (2 atoms): 10 s on 32 vCPUs (AMD EPYC).", "r²SCAN band edges, in the primitive cell, 2 runs (2 atoms): 6 to 20 s each on 32 vCPUs (AMD EPYC).", "HSE06 relaxation, in the main cell, 15 runs: 16 to 65 s each on one H100.", "r²SCAN single point, in the main cell on 2×2×2 k-points: 239 s on 32 vCPUs (AMD EPYC).", "r²SCAN single point, in the main cell on 2×2×2 k-points, 31 runs: 10 to 24 s each on one H100.", "r²SCAN single point, in the main cell, 13 runs: 5 to 8 s each on one H100.", "r²SCAN relaxation, in the large cell, 5 runs: 14 to 93 s each on one H100."]}